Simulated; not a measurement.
{"formula": "CsCmS4", "space_group": "P4/nbm", "property": "relaxed structure and formation energy", "method": {"name": "r²SCAN+rVV10", "program": "dft", "known_error": "On compounds of Pa to Cm in our tests, with or without rVV10, it missed over 50 measured formation enthalpies by 0.07 to 0.08 eV per atom and 147 volumes by 2.2% on average."}, "notes": ["DFT took every step of the relaxation. No distortion of lower symmetry was looked for, except any that an order of spins or orbitals brings, so the crystal may be unstable against one.", "The values with spin–orbit coupling rest on a further run, with no atom moved and the spins started along c. All the others leave it out. With Pa to Cm we haven't tested the coupling's effect on the formation energy against measurement, and it can differ much between functionals and between programs.", "The hull is built from a list of measured and predicted phases of these elements, in the same method. Most of those were relaxed by a learned potential and then loosely by DFT, which in a few left the potential's cell as it was.", "In our tests the cohesive energies of Th to Cm missed by up to 1 eV per atom.", "The density takes Cm's mass number as 247.", "Our list of phases has no other structure of this formula, so none was compared.", "Nearly all the compounds of Cm from which the hull is built are copies of like elements' compounds, so a missing competing phase is likelier than usual.", "Curium has no stable isotope, so this crystal is radioactive.", "The gap in r²SCAN+rVV10 is typically 20 to 30% too narrow, by our tests.", "r²SCAN+rVV10 can choose the wrong magnetic order, or give one to a crystal that really has none."], "values": {"formation_energy_eV_per_atom": -1.41, "energy_above_hull_meV_per_atom": 9, "cohesive_energy_eV_per_atom": 4.28, "band_gap_eV": 1.46, "gap_is_direct": false, "least_direct_gap_eV": 1.82, "density_g_per_cm3": 5.42, "volume_Å3_per_atom": 25.96, "magnetic_order": "antiferromagnetic", "kind_of_order_is_decided_in_this_method": true, "net_moment_μB_per_formula_unit": 0.0, "formation_energy_with_spin_orbit_eV_per_atom": -1.399, "band_gap_with_spin_orbit_eV": 1.42, "dimensions_of_bonding": 3, "is_polar": false, "nearest_neighbours_Å": {"S–S": 2.1, "Cm–S": 2.9, "Cs–S": 3.57}, "neighbours": {"Cs": "8 S at 3.57 Å", "Cm": "8 S at 2.90 Å [CmS₈ square antiprism]", "S": "1 S at 2.10 Å, 2 Cm at 2.90 Å and 2 Cs at 3.57 Å"}, "lowest_mixture_of_other_formulas": [{"formula": "Cs2S5", "space_group": "P2_12_12_1", "share_of_atoms": 0.486, "formation_energy_eV_per_atom": -0.779, "structure_is_from": "the Materials Project"}, {"formula": "Cm10S19", "space_group": "P4_2/n", "share_of_atoms": 0.403, "formation_energy_eV_per_atom": -2.013, "structure_is_by_analogy": true}, {"formula": "CsCmS2", "space_group": "P6_3/mmc", "share_of_atoms": 0.111, "formation_energy_eV_per_atom": -2.062, "structure_is_by_analogy": true}], "energy_above_that_mixture_meV_per_atom": 9}, "structure": {"origin_choice": 2, "cell": {"a": 6.015, "c": 8.611}, "sites": [["Cs", "2a", 0.25, 0.25, 0], ["Cm", "2b", 0.25, 0.25, 0.5], ["S", "8m", 0.1263, 0.8737, 0.3087]], "relaxed_in": "r²SCAN+rVV10", "before_relaxation": {"source": "a guess, made by putting other elements into another crystal's structure, with its cell estimated from like compounds, by learned potentials and a fit to DFT's volumes", "space_group": "P4/nbm", "origin_choice": 2, "cell": {"a": 6.071, "c": 8.696}, "sites": [["Cs", "2a", 0.25, 0.25, 0], ["Cm", "2b", 0.25, 0.25, 0.5], ["S", "8m", 0.127, 0.873, 0.3102]]}}, "notes_on_the_results": {"notes": ["Through its 8 S, Cm shares edges with 4 Cm. That count leaves out Cs.", "The formation energy is relative to bcc Cs, antiferromagnetic distorted double hcp Cm and orthorhombic S₈.", "The relaxed crystal is itself among the listed phases, one built by analogy with a form of CsSmS₄.", "The band gap is indirect, from Γ to a point near k = (0.29, 0.29, 0). The least direct gap lies at Γ. Here k is in the reciprocal axes of the conventional cell."]}, "run_times": {"relaxation_and_ground_state": ["r²SCAN+rVV10 single point, 10 runs (spin-polarised): from 29 s (12 atoms, 36 k-points, light settings) to 1.9 min (12 atoms, 108 k-points) on 4 vCPUs (Intel Xeon), summing to 11 min.", "r²SCAN+rVV10 single point, 2 runs (24 atoms, 16 k-points, spin-polarised, light settings): 17 to 21 s each on 16 vCPUs (Intel Xeon).", "r²SCAN+rVV10 relaxation (12 atoms, 36 k-points, spin-polarised, 6 steps): 40 s on 16 vCPUs (Intel Xeon).", "r²SCAN+rVV10 single point with band energies, 2 runs (12 atoms, 108 k-points, spin-polarised): 25 s (bands at 17 k-points) and 63 s (bands at 65 k-points) on 16 vCPUs (Intel Xeon).", "r²SCAN+rVV10 single point with band energies (12 atoms, 36 k-points, bands at 12 k-points, spin-polarised): 57 s on 4 vCPUs (Intel Xeon).", "r²SCAN+rVV10+SOC single point with band energies (12 atoms, 36 k-points, bands at 12 k-points): 84 s on 16 vCPUs (Intel Xeon).", "Together these used 1.9 vCPU-hours."]}}